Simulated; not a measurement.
{"formula": "Ga2Te5", "space_group": "Cmc2_1", "property": "band gap under pressure", "method": {"name": "r²SCAN+rVV10, from cells of slightly less and more volume with the shape and atoms relaxed, at 0 K", "program": "dft", "known_error": "In our tests of r²SCAN on nine mostly stiff crystals without moments, the gap's dE/d ln V was on average 1.0 eV from the measured one and its dE/dP 7 meV per GPa, though a soft crystal's error per GPa can be many times that."}, "notes": ["Its molecules, chains or layers are only weakly bound to one another, so the modulus, and any slope per GPa, is rough.", "The slopes leave out spin–orbit coupling, which can change them.", "The remaining notes are on the crystal's structure and ground state.", "Without spin–orbit coupling, a narrow gap in r²SCAN+rVV10 of a compound of Sb, Te, Hg or Tl can be too wide as well as too narrow."], "caution": "Some of these results are doubtful; see the notes after them.", "structure": {"cell": {"a": 4.163, "b": 16.073, "c": 13.551}, "sites": [["Ga", "4a", 0, 0.0042, 0], ["Ga", "4a", 0, 0.3868, 0.343], ["Te", "4a", 0, 0.014, 0.802], ["Te", "4a", 0, 0.1442, 0.5707], ["Te", "4a", 0, 0.239, 0.2692], ["Te", "4a", 0, 0.3083, 0.9193], ["Te", "4a", 0, 0.3969, 0.5416]], "relaxed_in": "r²SCAN+rVV10", "starting_structure": "a guess, made by putting other elements into another crystal's structure, and relaxing or resizing it with learned potentials"}, "values": {"gap_slope_with_pressure_meV_per_GPa": -48.3, "gap_slope_with_log_volume_eV": 0.89, "least_direct_gap_slope_with_log_volume_eV": null, "hydrostatic_bulk_modulus_GPa": 18.5}, "ground_state": {"method": "r²SCAN+rVV10", "program": "dft", "energy_above_hull_meV_per_atom": 8, "band_gap_eV": 0.95, "band_gap_with_spin_orbit_eV": 0.89, "magnetic_order": "none"}, "notes_on_the_results": {"notes": ["With 2% less and more volume (steps of 0.02 in ln V), and the shape and atoms relaxed, the pressure changes by +0.40 and −0.34 GPa, which is a bulk modulus of 18.5 GPa. Each 1% of volume changes a by 0.10%, b by 0.40% and c by 0.51%.", "The r²SCAN+rVV10 gap changes by −19 meV when squeezed and by +17 meV when stretched, so dE/d ln V is 0.89 eV and dE/dP is −48.3 meV per GPa.", "The least direct gap changes by −17 meV when squeezed and by −5 meV when stretched. Those make no single slope. The squeezed side alone gives a dE/d ln V of 0.85 eV and the stretched side −0.26, and neither counts as a result.", "A slope of under 1 eV in the volume is within the method's error, so even its sign is unsure.", "The remaining notes are on the crystal's structure and ground state.", "The crystal lies 8 meV per atom above another structure of this formula, one from the Materials Project in space group I4/m."]}, "run_times": {"this_property": ["r²SCAN+rVV10 relaxation in a fixed cell, 6 runs (14 atoms, 96 k-points): from 29 s (3 steps) to 51 s (5 steps) on 16 vCPUs (AMD EPYC), summing to 3.8 min.", "r²SCAN+rVV10 single point with band energies, 3 runs (14 atoms, bands at 55 k-points): from 12 s (24 k-points) to 32 s (81 k-points) on 16 vCPUs (AMD EPYC), summing to 63 s.", "Together these used 78 vCPU-minutes."]}}